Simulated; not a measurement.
{"formula": "Sr2MgMoO6", "space_group": "I4/m", "property": "point defect", "of": {"defect": "Mo on Mg's site"}, "method": {"name": "r²SCAN supercell at one k-point, searched from several starting structures in PBEsol, corrected for its size, and set against HSE06's band edges", "program": "VASP 6.6.1, with our DFT code for the band edges and the permittivity, and pydefect 0.10.1 for the correction"}, "notes": ["Charges from +4 to −2 were calculated, in a supercell of 60 atoms whose images lie 9.6 Å apart. There, at one mean-value k-point, away from Γ, VASP relaxed 24 defect structures with PBEsol, and then, with r²SCAN, the best at each charge that the defect held. A relaxation stops, often at its first step in the second functional, once it is predicted to gain under 4 meV more in the first or 8 meV in the second, and that gain is counted. One that runs out of steps may have up to 50 meV left. The size correction (after Kumagai and Oba) uses a static permittivity of 21 to 25 by axis.", "Where Mo has a partly filled d or f shell, its levels are less sure, since r²SCAN misplaces such a shell.", "Each charge's spin was chosen at a k-point that splits degenerate levels, and in PBEsol unless another came close there, so a higher one may be the true one. Only the nearest neighbours are listed, so longer bonds may be left out. In such a compound of Mo, HSE06's gap may be too wide as well as too narrow, and the levels' depths err with it. The edges' error also passes into the formation energies of charged states, and of those with a shallow or localised carrier.", "The remaining notes are on the crystal's structure and ground state.", "A measured crystal that otherwise matches it is reported with a distortion to a lower symmetry, which the calculated one lacks.", "The gap in r²SCAN is typically 20 to 30% too narrow, by our tests."], "caution": "Some of these results are doubtful; see the notes after them.", "structure": {"cell": {"a": 5.559, "c": 7.959}, "sites": [["Sr", "4d", 0, 0.5, 0.25], ["Mg", "2a", 0, 0, 0], ["Mo", "2b", 0, 0, 0.5], ["O", "4e", 0, 0, 0.259], ["O", "8h", 0.2239, 0.2946, 0]], "relaxed_in": "r²SCAN", "starting_structure": "a measured one from the Crystallography Open Database"}, "values": {"host_band_gap_eV": 3.54, "stable_charges": [4, 3, 1, 0], "further_charges_may_be_stable": true, "transition_levels": [{"charges": "+4/+3", "above_valence_band_eV": 3.0, "below_conduction_band_eV": 0.55, "kind": "electron localised at the defect"}, {"charges": "+3/+1", "above_valence_band_eV": 3.26, "below_conduction_band_eV": 0.28}, {"charges": "+1/0", "above_valence_band_eV": null, "below_conduction_band_eV": null}], "formation_energy_with_fermi_level_at_valence_band_top_eV": {"+4": -12.69, "+3": -9.69, "+2": -6.27, "+1": -3.17, "0": null}, "formation_energy_with_fermi_level_in_mid_gap_eV": -5.6, "growth_for_these_energies": {"favours_the_defect": "most", "chemical_potentials_from_elements_at_0_K_eV": {"Mo": 0.0, "Mg": -2.62}, "in_equilibrium_with": ["solid SrMoO₃ from the Materials Project"]}, "opposite_growth": {"chemical_potentials_from_elements_at_0_K_eV": {"Mo": -7.83, "Mg": -4.85}, "in_equilibrium_with": ["O₂ gas at 1000 K and 1 bar", "solid MgO from the Materials Project", "solid SrO from the Materials Project"], "adds_to_formation_energy_eV": 5.61}, "unpaired_electrons": {"+4": 0, "+3": 1, "+1": 3}, "capture_of_a_carrier": {"charge_before": 3, "captures": "hole", "zero_phonon_line_eV": 3.0, "relaxation_energy_eV": 1.24, "mean_phonon_energy_meV": 78, "huang_rhys_factor": 16.0, "classical_barrier_to_nonradiative_capture_eV": 0.62, "emission_peak_if_radiative_eV": 1.75, "emission_width_at_300_K_eV": 0.77}}, "ground_state": {"method": "r²SCAN", "program": "our DFT code", "energy_above_hull_meV_per_atom": 0, "magnetic_order": "none"}, "notes_on_the_results": {"notes": ["Aligned by the mean electrostatic potential, HSE06's valence-band top lies 0.73 eV below r²SCAN's, and its conduction-band bottom 0.24 eV above r²SCAN's, whose gap is 2.57 eV with the supercell's settings. Unless it is said below, a deep level stays put while those edges move, so its depth changes by that edge's shift.", "At the level (+4/+3) the electron is localised on a single Mo (one with 6 O neighbours). Its energy is taken from the orbital that it fills, in the distorted cell with that orbital empty, since r²SCAN would spread it out, and moves with the conduction-band bottom from r²SCAN to HSE06. The level (+3/+1) takes more than one electron at once (negative U), and there the charge +2 lies 0.16 eV higher. The level (+1/0) isn't given: a further electron may well be held like the one before it, but this method can't show how deeply. It isn't known whether the defect can turn negative.", "At a charge of +4, it has 6 O at 1.91 Å, where Mg had 6 O at 2.06 Å. At a charge of +1, with three unpaired electrons and 57% of the atoms' spin on one Mo, it has 6 O at 2.00 Å, where Mg had 6 O at 2.06 Å. At a charge of +3 the defect has the localised electron. 59% of its orbital is on one Mo. The Mo's 6 bonds to O, of 1.91 Å, change by between −0.02 and +0.07 Å.", "At a charge of +3 the defect can capture a hole from the valence-band top, which frees 3.00 eV. The atoms then move, by 1.6 amu^½ Å in mass-weighted distance, and give 1.24 eV to phonons, so the emission peaks at 1.75 eV. Of that relaxation, 0.82 eV is the correction for the cell's size, mostly for the ions' polarisation beyond it. The motion and its forces are only those within the cell. By the forces that set off that motion, the phonons' mean energy is 78 meV, and so the Huang–Rhys factor is 16. That makes the band 0.73 eV wide at half its height in the cold, and 0.77 eV at 300 K. The two states' parabolas cross 0.62 eV up, which is the classical barrier to capture without light. Any error in HSE06's gap passes into these energies. Stiff modes rule the phonons' mean energy, so the Huang–Rhys factor is a lower bound. This isn't the light of a transition within Mo's own d or f shells, which wasn't calculated. The hole is taken from its band's edge, though by this method it first traps itself in this crystal, by 0.55 eV, which would lower the zero-phonon line by as much. In our tests in GaN, this method's emission peaks were 0.15 to 0.9 eV too low.", "These further numbers aren't settled. States at a charge of 0 and −2 aren't counted, since this method can't put a further, loosely held electron on the same footing as the trapped first one. If they are counted, then by r²SCAN's own states, at +4, +3, +2, +1, 0, −1 and −2, without the trapped one, (+1/−2) lies 0.13 eV below the conduction-band bottom, and (+1/0) lies 0.11 eV inside the conduction band. A carrier in a wide orbital is counted from its band edge there, and moves with it from r²SCAN to HSE06. The energy of so spread an electron depends on the cell. At its one k-point, the perfect crystal's lowest empty level lies 0.24 eV above the conduction-band bottom.", "By this method an electron also traps itself in the perfect crystal, by 0.34 eV, so no more than the rest of its depth binds it to the defect.", "These numbers aren't settled, and are only for information. With the Fermi level at the valence-band top, the formation energy came out at 0.35 eV or less at a charge of 0. A bound isn't a run's energy, but that of the next charge with a weakly bound carrier added.", "O₂ is taken as no richer than at 1000 K and 1 bar, and all else is at 0 K. With the Fermi level less than 3.23 eV above the valence-band top its energy is below zero, so it would form until it had pushed the Fermi level back.", "The remaining notes are on the crystal's structure and ground state.", "The crystal's relaxation began in space group P-1 with 10 atoms in the primitive cell, and ended within 0.03 Å of the higher symmetry of space group I4/m."], "on_the_method": {"known_error": "This sort of defect wasn't checked systematically, but donors' levels deeper than 0.1 eV were 0.4 eV from measured ones on average, and anion vacancies' 0.6 eV; formation energies were 0.5 eV off for Schottky and Frenkel pairs, nearly all in halides, and a like calculation of neutral oxygen vacancies was 0.8 eV off."}}, "run_times": {"this_property": ["Our DFT code, r²SCAN single point (10 atoms, 4×4×4 k-mesh): 7 s on 4 vCPUs (AMD EPYC).", "Our DFT code, r²SCAN single point (10 atoms, 7×7×7 k-mesh): 10 s on 16 vCPUs (AMD EPYC).", "Our DFT code, HSE06 single point with band energies (10 atoms, 4×4×4 k-mesh, bands at 1 k-point): 35 s on 16 vCPUs (AMD EPYC).", "Our DFT code, r²SCAN single point with band energies (10 atoms, 210 k-points, bands at 4 k-points): 16 s on 4 vCPUs (AMD EPYC).", "Our DFT code, r²SCAN DFPT Γ-point phonons, permittivity and Born charges with their ground state (10 atoms, 5×5×5 k-mesh, further k-points of its own for the field's response): 34 s on 16 vCPUs (AMD EPYC).", "pydefect, finite-size charge corrections, 31 runs: 2 to 3 s each on 4 vCPUs (AMD EPYC), summing to 73 s.", "Its runs, timed or not, include those on the perfect crystal, and any on an element, but not those behind its hull of competing phases."]}}